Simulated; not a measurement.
{"what": "Modifying a surface, as before an etch: added N, on bare Ru(10-10)", "coverage": "8 N atoms in the cell, which is 8.7 per nm², or 1 for each (1×1) cell of the unreconstructed face", "series": "The coverage changes, through 1, 2, 4, 6, 8, 12 and 16 in the cell.", "method": "Plane-wave PAW DFT in our DFT code, with a smooth cutoff centred on 570 eV, a shifted 3×4 mesh, a dipole correction, and Gaussian smearing of 0.2 eV, extrapolated to zero. Slabs and gases were relaxed in r²SCAN+rVV10. RPBE and rev-vdW-DF2 are single points on the r²SCAN+rVV10 structures and lattice, and of those only rev-vdW-DF2 has dispersion. The cell keeps the untreated lattice, so a modified layer can be strained. Energies have no zero-point, thermal or spin–orbit terms, and none is a barrier. Each slab's energy had a search for lower electronic states, spin-polarised ones included. Each gas is the lowest of a few shapes, in each functional's own lowest spin, which needn't be the measured ground state.", "starting_surface": "Ru₆₄, over 91.7 Å². The slab was cut from the bulk crystal, with 8 atomic layers. The lowest 2 are held at the bulk's places.", "search": "Basin hopping with short anneals, on the learned potentials PET-MAD-XS and PET-MAD-S (1.6), which have no spin, tried 13,261 structures, with the added atoms on the surface, in its bonds and beneath it. The lowest structures with other added elements were also tried here, first on a learned potential. The surface's own atoms could move, but none was added or lost. A structure didn't count if a molecule had come off, if two like added atoms had bonded, if one lay among the held atoms, or if it stood over 6 Å above the starting top. DFT calculated 16 of them and relaxed 2, with PET-MAD-S choosing the optimiser's steps. The lowest in this cell needn't be the real surface's form, nor one that it can reach.", "known_errors": "This kind's check against measurements passed for structures, and missed for energies and levels. In r²SCAN+rVV10, 25 bond lengths of adatoms on metals, Si and Ge were off by a mean 1.3% (0.03 Å), and the commonest site was right in all 30 layers, though for I on Ni(100) the lowest structure was a rebuilt one, and not the measured overlayer. It overbound H, O, Cl and I on metals by a mean 12% of the bond to the free atom (0.41 eV in 14 cases, against a mark of 8%), and by 28% in the four with a halogen. On those 14, rev-vdW-DF2 erred by 12% and RPBE by 5%. They take the lowest calculated coverage, which can be below the measured one. In r²SCAN+rVV10, eight changes of a work function, ionisation energy or electron affinity were off by a mean 38% (0.51 eV, against a mark of 25%), and 11 of 12 measured signs were right. The largest error was 87% (2.6 eV), for O on diamond, where the search found a rebuilt layer that the real surface needn't have. Against nine measured enthalpies of reactions among main-group gases, the bare electronic energies were off by a mean 2% (0.16 eV) in r²SCAN+rVV10, 8% in RPBE, 5% in rev-vdW-DF2 and 2% in HSE06. Against four of tungsten's fluorides, which also lack spin–orbit coupling, r²SCAN+rVV10 overbound by a mean 7% (0.9 eV). Removal energies haven't been checked against measurements, and aren't etch rates. They can jump by several eV between coverages, with how well the hole heals. Of about 1,600 whose remaining atoms another calculation also reached, a fifth were over 10% lower with the rest in its lowest known form. RPBE's removal energies can be far below the others'. In one test each on Si, TiN and HfO₂, relaxing the slabs in RPBE at its own volume raised them by 1, 5 and 19% (up to 0.65 eV), which closed under a fifth of that difference. A second search, twice as hard and from another seed, ended over 0.05 eV a cell above or below the first in 3 of 78 plain overlayers, and in 33 of 76 rebuilt layers. Those 33 differed by a median 3% of the mean reaction energy (0.04 eV), and four by over 10%. On the same structures and one k-point, VASP differed from our DFT code by a mean 0.7% in both 173 reaction energies (0.01 eV) and 100 removal energies (0.03 eV).", "doubts": ["Some of these results are doubtful; see the notes after them."], "lowest_structure_in_r²SCAN+rVV10": "The added atoms lie on the surface, and break none of its back bonds.", "reaction_energies_eV (negative is downhill)": [{"reaction": "1/2 N₂(g) → N(surface)", "mean_from_the_starting_surface": {"r²SCAN+rVV10": -0.69, "RPBE": -0.16, "rev-vdW-DF2": -0.62}, "methods_on_its_sign": "they agree", "mean_from_6_to_8_in_the_cell": {"r²SCAN+rVV10": -0.59, "RPBE": 0.04, "rev-vdW-DF2": -0.45}}, {"reaction": "N(g) → N(surface)", "mean_from_the_starting_surface": {"r²SCAN+rVV10": -5.49, "RPBE": -5.22, "rev-vdW-DF2": -5.78}, "methods_on_its_sign": "they agree"}, {"reaction": "NH₃(g) → N(surface) + 3/2 H₂(g)", "mean_from_the_starting_surface": {"r²SCAN+rVV10": 0.3, "RPBE": 0.64, "rev-vdW-DF2": 0.22}, "methods_on_its_sign": "they agree"}], "taking_off_an_atom": {"about": "The energy to take one atom of the surface into the gas, alone or with ligands from within 5 Å. PET-MAD-S ranked up to 12 unlike atoms that have enough within that reach, mostly with only their own and the nearest others, and DFT relaxed what the easiest of those left behind. That had no further search, so each value is an upper bound on its reaction's energy in this cell. A lone atom was taken from a modified site. Bonds and moves are net changes, since a like atom can drop into the hole. Only these products were tried.", "from_this_surface": [{"leaves_as": "Ru(g)", "its_unpaired_electrons_in_r²SCAN+rVV10": 4, "energy_eV": {"r²SCAN+rVV10": 7.72, "RPBE": 6.56, "rev-vdW-DF2": 8.14}, "methods_on_the_sign": "they agree", "bonds_cut": {"Ru–Ru": 10, "Ru–N": 1}, "atoms_tried": 2, "largest_move_of_the_rest_Å": 0.47, "doubts": ["Some of these results are doubtful; see the notes after them."], "notes_on_the_results": {"doubts": ["It's magnetic in r²SCAN+rVV10 (6.3 μB over all atoms) but hardly or not at all in RPBE, so that may be r²SCAN's known excess of magnetism.", "In r²SCAN+rVV10 the program warned of: unconfirmed state.", "In RPBE the program warned of: unconfirmed state.", "In rev-vdW-DF2 the program warned of: unconfirmed state."]}}], "from_the_starting_surface": [{"leaves_as": "Ru(g)", "its_unpaired_electrons_in_r²SCAN+rVV10": 4, "energy_eV": {"r²SCAN+rVV10": 7.91, "RPBE": 6.92, "rev-vdW-DF2": 8.22}, "methods_on_the_sign": "they agree", "bonds_cut": {"Ru–Ru": 8}, "atoms_tried": 3, "largest_move_of_the_rest_Å": 0.07, "doubts": ["Some of these results are doubtful; see the notes after them."], "notes_on_the_results": {"doubts": ["It's magnetic in r²SCAN+rVV10 (13.0 μB over all atoms) but hardly or not at all in RPBE, so that may be r²SCAN's known excess of magnetism.", "In r²SCAN+rVV10 the program warned of: unconfirmed state.", "In RPBE the program warned of: unconfirmed state.", "In rev-vdW-DF2 the program warned of: unconfirmed state."]}}]}, "the_modified_layer": {"about": "All in r²SCAN+rVV10, as means over each group. For the surface's own atoms, two numbers are the values before and after the modification. Bonds are judged by distance. A back bond joins two of the starting surface's atoms, other than H and terminal groups, and counts as broken once it's 25% longer or another atom has gone into it. ICOHP (more negative for a stronger covalent bond, and not a bond energy) and the bond order ICOBI come from our DFT code's own, still provisional projection, and compare only between bonds of the same elements. Bader's charges are left out where their basins are in doubt. Löwdin's depend on the projection, and show only trends.", "added_atoms": [{"atoms": "8 N, bonded to 3 Ru", "height_over_those_Å": 1.05, "Bader_charge_e": -0.87, "Löwdin_charge_e": -0.59, "N–Ru": {"length_Å": 1.922, "range_Å": [1.9, 1.97], "ICOHP_eV": -5.02, "ICOBI": 0.74}}], "lowest_and_highest_added_atom_over_the_starting_top_Å": [0.89, 0.95], "mean_distance_to_the_nearest_like_added_atom_Å": {"N": 3.37}, "the_surface's_atoms": [{"atoms": "8 Ru, bonded to 1 N of the added atoms", "rise_Å": -0.06, "Bader_charge_e": [-0.03, 0.28], "change_of_Löwdin_charge_e": 0.24, "back_bonds_an_atom": {"before": 10.0, "kept": 10.0}, "kept_back_bonds": {"to": "Ru", "length_Å": [2.642, 2.652], "ICOHP_eV": [-1.56, -1.41], "ICOBI": [0.337, 0.289]}}, {"atoms": "8 Ru, bonded to 2 N of the added atoms", "rise_Å": 0.17, "Bader_charge_e": [-0.04, 0.6], "change_of_Löwdin_charge_e": 0.42, "size_of_the_Hirshfeld_moment_μB": [0.75, 0], "back_bonds_an_atom": {"before": 8.0, "kept": 8.0}, "kept_back_bonds": {"to": "Ru", "length_Å": [2.627, 2.699], "ICOHP_eV": [-1.64, -1.16], "ICOBI": [0.386, 0.261]}}], "broken_back_bonds_in_the_cell": 0, "the_cell's_net_and_summed_absolute_moments_μB": {"before": [-0.0, 13.8], "after": [0.0, 6.2], "note": "5.8 of that last sum lies on the held atoms at the slab's back, and not in the modified layer."}}, "levels_eV": {"work_function_before_and_after": {"r²SCAN+rVV10": [4.86, 5.87], "RPBE": [4.57, 5.57], "rev-vdW-DF2": [5.01, 5.98]}, "its_change": {"r²SCAN+rVV10": 1.01, "RPBE": 1.0, "rev-vdW-DF2": 0.97}}, "other_structures": {"others_that_r²SCAN+rVV10_relaxed_to_within_0.01_to_0.2_eV_a_cell": 0, "some_with_other_sites_or_bonds (which needn't be the next lowest)": [{"r²SCAN+rVV10_energy_above_this_one_eV_a_cell": 1.28, "added_atoms": "7 N bonded to 3 Ru; 1 N bonded to 4 Ru. Broken bonds of the surface's own: 5."}]}, "structure": {"about": "Relaxed in r²SCAN+rVV10, in Cartesian Å, and without its 32 deepest atoms.", "cell": [[10.788, 0.0, 0.0], [0.0, 8.504, 0.0], [0.0, 0.0, 27.0]], "added": ["N 1.35 4.38 10.59", "N 6.74 4.38 10.59", "N 4.05 6.25 10.59", "N 9.44 6.25 10.59", "N 9.44 2.15 10.53", "N 4.05 2.15 10.53", "N 6.74 8.48 10.52", "N 1.35 8.48 10.52"], "others": ["Ru 10.72 7.46 9.80", "Ru 2.77 7.46 9.80", "Ru 5.32 7.46 9.80", "Ru 8.02 3.17 9.80", "Ru 8.16 7.46 9.80", "Ru 0.07 3.17 9.80", "Ru 2.62 3.17 9.80", "Ru 5.47 3.17 9.80", "Ru 6.74 5.33 8.91", "Ru 9.44 5.30 8.91", "Ru 1.35 5.33 8.91", "Ru 4.05 5.30 8.91", "Ru 9.44 1.05 8.89", "Ru 4.05 1.05 8.89", "Ru 6.74 1.07 8.89", "Ru 1.35 1.07 8.89", "Ru 9.44 7.45 7.42", "Ru 4.05 7.45 7.42", "Ru 6.74 3.18 7.42", "Ru 1.35 3.18 7.42", "Ru 6.74 7.42 7.39", "Ru 1.35 7.42 7.39", "Ru 9.44 3.21 7.39", "Ru 4.05 3.21 7.39", "Ru 8.09 5.31 6.66", "Ru 10.79 5.31 6.66", "Ru 2.70 5.31 6.66", "Ru 5.39 5.31 6.66", "Ru 8.09 1.06 6.66", "Ru 2.70 1.06 6.66", "Ru 5.39 1.06 6.66", "Ru 10.79 1.06 6.66"]}, "notes_on_the_results": {"doubts": ["It's magnetic in r²SCAN+rVV10 (6.2 μB over all atoms) but hardly or not at all in RPBE, so that may be r²SCAN's known excess of magnetism.", "Of the starting surface: It's magnetic in r²SCAN+rVV10 (13.8 μB over all atoms) but hardly or not at all in RPBE, so that may be r²SCAN's known excess of magnetism."]}, "run_times": ["r²SCAN+rVV10 relaxation of the starting surface in our DFT code, with other functionals' single points (64 atoms): 5,924 s on 16 vCPUs (AMD EPYC).", "r²SCAN+rVV10 relaxations of a gas in our DFT code, with other functionals' single points, 5 runs (1 to 4 atoms): 29 to 407 s each on 8 vCPUs (AMD EPYC, Intel Xeon).", "relaxations with the treatment undone, on the learned potential PET-MAD-S (1.6): 16 s on 32 vCPUs (AMD EPYC).", "r²SCAN+rVV10 relaxations of the surfaces that products leave behind, in our DFT code, with other functionals' single points, 2 runs (63 to 71 atoms): 2,002 to 2,881 s each on 32 vCPUs (AMD EPYC, Intel Xeon).", "basin hopping on the learned potentials PET-MAD-XS and PET-MAD-S (1.6), 2 runs (72 atoms): 1,099 to 1,177 s each on 16 vCPUs (Intel Xeon).", "r²SCAN+rVV10 relaxations of a coverage's candidates in our DFT code, with other functionals' single points (72 atoms): 12,553 s on 32 vCPUs (Intel Xeon).", "relaxations with a learned potential, and not DFT (72 atoms): 1 s on one shared H100."]}